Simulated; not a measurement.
{"formula": "VRh5Pt6", "space_group": "Immm", "property": "band gap", "method": {"name": "HSE06, without phonons or spin–orbit coupling", "program": "dft", "known_error": "In our tests HSE06 closed several narrow gaps, of up to 0.3 eV, and an optical one of 0.75 eV. A zero can also be false where the real crystal has a lower symmetry."}, "caution": "Some of these results are doubtful; see the notes after them.", "structure": {"cell": {"a": 3.846, "b": 7.771, "c": 11.571}, "sites": [["V", "2a", 0, 0, 0], ["Rh", "2d", 0.5, 0, 0.5], ["Rh", "4i", 0, 0, 0.3384], ["Rh", "4j", 0.5, 0, 0.161], ["Pt", "4h", 0, 0.2577, 0.5], ["Pt", "8l", 0, 0.2463, 0.1663]], "relaxed_in": "r²SCAN", "starting_structure": "a calculated one from the Alexandria database"}, "values": {"band_gap_eV": 0.0}, "ground_state": {"method": "r²SCAN", "program": "dft", "energy_above_hull_meV_per_atom": 40, "band_gap_eV": 0.0, "band_gap_with_spin_orbit_eV": 0.0, "magnetic_order": "ferrimagnetic", "kind_of_order_is_decided_in_this_method": false}, "notes_on_the_results": {"notes": ["Neither spin has a gap at the Fermi level in HSE06.", "The moments change markedly in HSE06: one on Rh is 1.53 μB, against 0.20 μB in r²SCAN.", "In a metal a hybrid usually overstates the moments of d electrons, so the larger moment needn't be the right one.", "The remaining notes are on the crystal's structure and ground state.", "The magnetic order is undecided, since the lowest states are too close to rank with confidence. DFT often gives a metal weak moments that the real one lacks, so this one's may not be real.", "Spin–orbit coupling takes the ground state's largest spin moment from 0.44 to 0.22 μB."]}, "run_times": {"this_property": ["HSE06 single point with band energies (12 atoms, 128 k-points, bands at 11 k-points, spin-polarised): 4.1 min on 16 vCPUs (AMD EPYC).", "HSE06 single point (12 atoms, 128 k-points, spin-polarised): 2.8 min on 16 vCPUs (AMD EPYC).", "Together these used 1.8 vCPU-hours."]}}